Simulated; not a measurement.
{"formula": "AlCr3O6", "space_group": "P-3m1", "property": "magnetic ground state among collinear orders", "method": {"name": "r²SCAN+U (U = 1 eV on Cr)", "program": "dft", "known_error": "On oxides and halides with a U in our tests, it told rightly whether a magnet has a net moment or is an antiferromagnet in 158 of 184, missed measured ordered moments by 0.3 μB on average, and gave an order to 10 of 11 that really have none. Its competing phases and elements may have used any of our builds. Put on one zero, their energies agreed within 0.13 meV per atom in nine of ten, but about one magnetic run in fifty ended in another state."}, "notes": ["The moments are spins alone, and a site's is that within a sphere whose radius is about 0.4 of its atom's shortest bond.", "A label such as Cr1 counts that element's sites, in the structure's order.", "In our tests on oxides, the gap in r²SCAN with a U missed measured ones by 0.5 eV on average, and was about as often too wide as too narrow."], "caution": "Some of these results are doubtful; see the notes after them.", "structure": {"cell": {"a": 5.805, "c": 14.157}, "sites": [["Al", "2c", 0, 0, 0.3726], ["Al", "2d", "1/3", "2/3", 0.046], ["Cr", "1a", 0, 0, 0], ["Cr", "2d", "1/3", "2/3", 0.6702], ["Cr", "3f", 0.5, 0, 0.5], ["Cr", "6i", 0.1701, 0.8299, 0.8324], ["O", "2c", 0, 0, 0.2441], ["O", "2d", "1/3", "2/3", 0.4355], ["O", "2d", "1/3", "2/3", 0.9184], ["O", "6i", 0.162, 0.838, 0.0817], ["O", "6i", 0.1686, 0.8314, 0.5839], ["O", "6i", 0.4816, 0.5184, 0.7581]], "relaxed_in": "r²SCAN+U (U = 1 eV on Cr)", "starting_structure": "a calculated one from the Materials Project"}, "values": {"magnetic_order": "ferrimagnetic", "kind_of_order_is_decided_in_this_method": false, "net_moment_μB_per_formula_unit": 0.0, "site_moments_μB": {"Cr1": 2.42, "Cr2": -2.38, "Cr3": 2.37, "Cr4": [2.3, -2.33], "O2": 0.08}, "list_of_orders": [{"order": "the ground state's order (spins opposed in 1/3 of the Cr2–Cr4 pairs at 2.82 Å, none of the Cr3–Cr3 pairs at 2.90 Å, 2/3 of the Cr4–Cr4 pairs at 5.03 Å and 1/3 at 5.08 Å)", "energy_meV_per_magnetic_atom": -39}, {"order": "spins opposed in 2/3 of the Cr2–Cr4 pairs at 2.82 Å, none of the Cr3–Cr3 pairs at 2.90 Å, 2/3 of the Cr4–Cr4 pairs at 5.03 Å and 1/3 at 5.08 Å", "energy_meV_per_magnetic_atom": -39}, {"order": "spins opposed in 1/3 of the Cr2–Cr4 pairs at 2.82 Å, none of the Cr3–Cr3 pairs at 2.90 Å, 2/3 of the Cr4–Cr4 pairs at 5.03 Å and 2/3 at 5.08 Å", "energy_meV_per_magnetic_atom": -39}, {"order": "spins opposed in all of the Cr2–Cr4 pairs at 2.82 Å, 1/3 of the Cr3–Cr3 pairs at 2.90 Å, 2/3 of the Cr4–Cr4 pairs at 5.03 Å and 2/3 at 5.08 Å", "energy_meV_per_magnetic_atom": -38}, {"order": "parallel spins", "energy_meV_per_magnetic_atom": 0}]}, "ground_state": {"method": "r²SCAN+U", "program": "dft", "energy_above_hull_meV_per_atom": 80}, "notes_on_the_results": {"notes": ["By their coarse meshes of k-points, the list's energies can be several meV off.", "The magnetic order is undecided, since the lowest states are too close to rank with confidence. One of them has a net moment of 1.5 μB per formula unit, and the values are for another. Its opposed Cr moments are equal, as in an antiferromagnet, and it counts as ferrimagnetic only because no symmetry relates their sites. Spins are opposed in 1/3 of the Cr2–Cr4 pairs at 2.82 Å and in 2/3 of the Cr4–Cr4 pairs at 2.84 Å.", "This is the lowest state found from 61 collinear starts. The list's distances and energies, per Cr, are from rougher runs with fewer k-points, on the structure relaxed from parallel spins. With the two compared states relaxed and with the full k-points, this state lies 44 meV per Cr below parallel spins. In rougher runs, whose k-points may differ, another magnetic order lies only 1.2 meV per Cr above the one that is given, and has a gap in r²SCAN+U that is about 0.4 eV wider. The list leaves out further states, from −39 up.", "In its magnetic order, a distortion shifts atoms by up to 0.02 Å, which is averaged out in the structure that is given."]}}